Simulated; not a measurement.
{"title": "Selective deposition: H₂ [hydrogen] on what Ru(acac)₂(CO)₂ [bis(acetylacetonato)dicarbonylruthenium] leaves on amorphous Ta₂O₅ with 4.7 OH per nm²", "notation": "A star marks what is bound to the surface. acac is acetylacetonato and CO is carbonyl. Where an atom is called the face's, it may be the fragment's.", "series": [{"series": "Selective deposition: H₂ [hydrogen] on what Ru(acac)₂(CO)₂ [bis(acetylacetonato)dicarbonylruthenium] leaves on each surface", "what_changes": "the surface"}, {"series": "Selective deposition: H₂ [hydrogen] on what each precursor leaves on amorphous Ta₂O₅ with 4.7 OH per nm²", "what_changes": "the precursor"}, {"series": "Selective deposition: each co-reactant on what Ru(acac)₂(CO)₂ [bis(acetylacetonato)dicarbonylruthenium] leaves on amorphous Ta₂O₅ with 4.7 OH per nm²", "what_changes": "the co-reactant"}], "method": {"slab": "The slab was cut from a glass that the learned potential PET-MAD-S 1.6 quenched from the melt, and that r²SCAN+rVV10 relaxed to zero stress. Its lower part is held, and carries three split water molecules. That potential placed the water, and annealed the slab, and r²SCAN+rVV10 then chose among several forms. It carries the product of the fastest first reaction that was found, O–H* + Ru(acac)₂(CO)₂ → O–Ru(acac)(CO)₂* + Hacac. For this record DFT relaxed all but the 49 held atoms of the slab's 120 (RuTa₂₄C₇H₁₈O₇₀), in a periodic cell of 11.13 by 11.42 Å at 92° (1.27 nm²) that is 30 Å high.", "dft": "Plane-wave PAW DFT, with a cutoff of 540 eV (around which the plane waves fade out), the Γ point alone, Gaussian smearing of 0.01 eV and a dipole correction. Each gas is one molecule in a box, at the same cutoff. Structures were converged on r²SCAN+rVV10's own forces, to 0.03 eV/Å unless a doubt says otherwise, by our optimiser, in which a learned potential only chooses the next point. Each energy is then a single point with a search for lower electronic states, magnetic ones included. The values in HSE06-D3(BJ), optB88-vdW, rev-vdW-DF2 and ωB97M-V are such single points on r²SCAN+rVV10's structures, and not those methods' own minima or saddles.", "search_for_poses": "The bound state is the lowest unreacted one that the searches for reactions met, so only places near the reacting sites were tried.", "search_for_reactions": "The sorts of reaction were chosen by rule, from the molecule's groups and the face's sites. Each was searched with the potential PET-MAD (PET-MAD-S 1.6, learned from r²SCAN without spin), with D3(BJ) added, from many docked starts at a few sites of each kind, by climbing from half-made bonds and by driving them. A second search with a learned potential proposed further paths. DFT followed the likeliest paths of the likeliest sorts, going by their tops and by how firmly their products are held. A product is its own path's, and a lower one may lie at another site. A saddle has a negative curvature in DFT, and was followed down on both sides. No barrier was searched for between the gas, the bound state and a path's own start. A lower path, or another reaction altogether, may exist.", "warnings": "The optimiser's points go through the program's interface for dynamics, which can warn of a trajectory's energy whenever the search jumps to an unrelated structure. A real change of electronic state at a given structure shows against its single point, and is then listed as a doubt.", "states": "All of these are r²SCAN+rVV10's, unless a key names another method. An atom's number is its place in the cell, and a bonded neighbour is any atom within about 1.3 times the sum of the covalent radii, which at a saddle can be a mere contact. Energies count from the surface before the step, with any arriving gas far away. An imaginary wavenumber is from DFT's curvature along a direction that the optimiser's model gave, so its size is a lower limit. A slab's gap and edges are those of the whole thin slab at its k-points, surface states and underside included, so they aren't the material's own. Where a molecule has no bound empty level, its LUMO is a state of its box. The dipole is the whole cell's, and is positive where its positive end is on top. Lists of vibrations hold the other atoms still, and so can give a smaller imaginary one. Positions are those of the molecule and the atoms that hold it, with the vacuum along +z."}, "known_errors": ["This method's transition states missed our check against measurements: r²SCAN+rVV10 put 18 of 19, mostly of small molecules on silicon and metals, lower against the gas than experiments do, and was off by 0.38 eV on average (76% of their mean size, or 3.7 decades in a rate at 250 °C), and rev-vdW-DF2 by 0.30 eV (59%). A second check judged r²SCAN+rVV10's mean errors by pass marks that we fixed beforehand. Its measurements are mostly of small molecules, and its desorptions mostly of weakly bound ones, near 200 K. The 55 free-energy barriers to desorption from metals were 22% off, mostly too high, which passes, but is no better than guessing one value for all (rev-vdW-DF2 was 30% off, mostly too low, and misses). Without Au and Ag r²SCAN+rVV10's error is 32%, which would miss. The 31 on bare oxides and graphite were 18% off, which passes (rev-vdW-DF2 was 29% off, and misses). The 20 prefactors of desorption were 1.5 decades off, mostly too high, which only just passes, but is no better than guessing one value for all. The 16 free-energy barriers to a first reaction on metals were 26% off, mostly too low, which misses (rev-vdW-DF2 was 26% off, mostly too low, and misses). The 14 free-energy barriers to a layer's decomposition on metals were 51% off, mostly too high, which misses, and is no better than guessing one value for all (rev-vdW-DF2 was 50% off, and misses). The worst was four times too high, in a perfect layer that left its fragments no free site, and 3 more layers gave no value. The 10 chances that a precursor reacts at a collision were 4.2 decades off, too high in 8, which misses, and is no better than guessing one value for all (rev-vdW-DF2 was 4.0 decades off, too high in 8, and misses). About half of those references are our estimates from the dose that saturates a face, whereas the calculation is for its best site. The 12 chances that H₂ or CH₄ reacts at a collision with a metal were 1.6 decades off, too high in 12, which passes (rev-vdW-DF2 was 1.0 decades off, too high in 10, and passes). The 43 full layers' densities were 27% off, which misses. On metals the outcome was right for 42 of 43 molecules that react on heating, and 18 of 27 that leave whole, which misses. Another 5 of its slowest cases hadn't ended. No rate was checked for a precursor of Mo, Ru or Hf, on a native oxide, or for any precursor on a layer.", "In r²SCAN+rVV10, 39 bound states moved by 0.02 eV on average (1% of the binding), and by 0.2 eV at most. The tops of 34 fastest reactions moved by 0.11 eV (11% of the barrier): four were lower by 0.1 to 0.5 eV, and three were higher, the worst by 0.8 and 1.2 eV. Once a slower reaction's top fell by 0.5 eV, which made it the fastest. Both searches share their potentials and their rules for sites, so they can miss the same path.", "Outside the rates, energies are electronic ones, extrapolated to no smearing, with no zero-point, thermal or entropy terms and no spin–orbit coupling. They hold for this slab and coverage, and the slab's size wasn't varied for this case.", "The face is one ideal slab, without steps, defects or impurities other than any that its description names, and it carries one such molecule in each cell.", "These are calculated steps on ideal slabs, and no forecast of whether or where a film grows, even where the methods agree. A rule that we built on such steps called 22 of 50 published cases of selective deposition rightly (44%), where always saying “no selectivity” gets 25.", "The Ta₂O₅ slab isn't in its lowest form. The values here count from the slab as it was prepared, unless they say otherwise."], "doubts": ["This is one patch of 1.3 nm² of one glass, whose sites differ from each other and from other patches'.", "The fragment is taken as given. By r²SCAN+rVV10 at 250 °C and 10 Pa it forms at 10^-1.5 s⁻¹ for each site. That first reaction has doubts of its own.", "Some of these results are doubtful; see the notes after them."], "binding": {"reference": "The binding counts from another form of the surface, 0.06 eV below the prepared one in r²SCAN+rVV10, which was met in this search, so that the surface's own rearrangement isn't taken for binding. “The surface alone” below is that form, whose levels and dipole can differ from the prepared one's.", "value": {"quantity": "adsorption energy, which is negative where it binds. With its sign turned it's the barrier to desorption, if none lies in the way of adsorption", "eV": {"r²SCAN+rVV10": -0.09, "HSE06-D3(BJ)": -0.11, "optB88-vdW": -0.12, "rev-vdW-DF2": -0.08, "ωB97M-V": -0.1}, "agreement": "The slab's 5 methods with dispersion agree on the sign, and span 0.04 eV, about a value near zero."}, "held_by": "no bond or hydrogen bond, going by distances", "shortest_distances_Å": {"its H to the face's Ta": 3.4}, "states": {"the surface alone": {"bonded_neighbours_Å": {"Ta72": "O56 1.87, O82 1.89, O68 1.90, O66 1.91, O63 2.09"}, "bader_charges_e": {"Ta72": 2.99}, "gap_eV": {"r²SCAN+rVV10": 3.37, "HSE06-D3(BJ)": 4.28}, "band_edges_from_the_vacuum_eV": {"r²SCAN+rVV10": {"highest_filled": -5.85, "lowest_empty": -2.49}, "HSE06-D3(BJ)": {"highest_filled": -6.44, "lowest_empty": -2.17}}, "dipole_e_Å": 0.64}, "the free molecule": {"bonded_neighbours_Å": {"H121": "H122 0.74", "H122": "H121 0.74"}, "bader_charges_e": {"H121": 0.0, "H122": 0.0}, "homo_lumo_gap_eV": {"r²SCAN+rVV10": 10.91, "HSE06-D3(BJ)": 11.49}}, "the bound molecule": {"bonded_neighbours_Å": {"Ta72": "O56 1.87, O82 1.89, O68 1.89, O66 1.91, O63 2.09", "H121": "H122 0.74", "H122": "H121 0.74"}, "bader_charges_e": {"Ta72": 2.99, "H121": 0.0, "H122": 0.0, "sum over the atoms from the gas": 0.0}, "gap_eV": {"r²SCAN+rVV10": 3.39, "HSE06-D3(BJ)": 4.3}, "dipole_e_Å": 0.65}}, "vibrations": {"method": "r²SCAN+rVV10, harmonic, with imaginary wavenumbers written as negative", "moving_atoms": "H2", "zero_point_energy_less_the_reactants_eV": 0.04, "wavenumbers_per_cm": [4392, 260, 223, 142, 133, -50]}, "positions_Å": "O56 8.95 14.60 14.75; O63 7.90 17.11 15.17; O66 5.86 15.70 15.31; O68 6.96 13.44 16.31; Ta72 7.60 15.18 15.91; O82 8.14 15.70 17.64; H121 9.75 12.94 17.44; H122 10.15 13.13 16.84"}, "reactions": [{"sort": "transfer of its hydrogen to the fragment's acac", "equation": "Ru(acac)(CO)₂* + H₂ → RuH(CO)₂* + Hacac", "reacting_bonds": {"where_the_path's_search_began": "at the grafted Ru, with the molecule's hydrogen going straight to the acac", "bonds_to_form": ["H122–O105", "Ru102–H121"], "bonds_to_break": ["H121–H122"], "bonds_free_to_break_or_stay": ["Ru102–O105", "Ru102–O109"]}, "outcome": "One saddle was found on the path. Another proposed path has a saddle 0.62 eV lower in r²SCAN+rVV10, but was passed over, as its product was poorer or its other stages higher or not found.", "reference": "Its energies count from another form of the surface, 0.06 eV below the prepared one in r²SCAN+rVV10.", "values": [{"quantity": "barrier, from the bound molecule to the highest saddle", "eV": {"r²SCAN+rVV10": 1.7, "HSE06-D3(BJ)": 1.7, "optB88-vdW": 1.73, "rev-vdW-DF2": 1.71, "ωB97M-V": 1.68}, "agreement": "The slab's 5 methods with dispersion span 0.05 eV, or 3% of r²SCAN+rVV10's value."}, {"quantity": "energy of the highest saddle, from the reactants apart", "eV": {"r²SCAN+rVV10": 1.61, "HSE06-D3(BJ)": 1.59, "optB88-vdW": 1.62, "rev-vdW-DF2": 1.63, "ωB97M-V": 1.58}, "agreement": "The slab's 5 methods with dispersion agree on the sign, and span 0.05 eV, or 3% of r²SCAN+rVV10's value."}, {"quantity": "reaction energy with all the products on the surface, from the reactants apart", "eV": {"r²SCAN+rVV10": 0.23, "HSE06-D3(BJ)": 0.08, "optB88-vdW": 0.39, "rev-vdW-DF2": 0.31, "ωB97M-V": 0.18}, "agreement": "The slab's 5 methods with dispersion agree on the sign, and span 0.31 eV, or 135% of r²SCAN+rVV10's value."}, {"quantity": "reaction energy with the by-product in the gas, from the reactants apart", "eV": {"r²SCAN+rVV10": 1.01, "HSE06-D3(BJ)": 0.83, "optB88-vdW": 1.17, "rev-vdW-DF2": 0.89, "ωB97M-V": 0.98}, "agreement": "The slab's 5 methods with dispersion agree on the sign, and span 0.34 eV, or 34% of r²SCAN+rVV10's value."}, {"quantity": "desorption energy of the by-product, which includes the surface's relaxation afterwards, with no barrier searched for", "eV": {"r²SCAN+rVV10": 0.78, "HSE06-D3(BJ)": 0.75, "optB88-vdW": 0.78, "rev-vdW-DF2": 0.58, "ωB97M-V": 0.8}, "agreement": "The slab's 5 methods with dispersion agree on the sign, and span 0.22 eV, or 28% of r²SCAN+rVV10's value."}], "notes": ["The search met a form of the surface 0.06 eV below the one that it began from, and energies count from the lower. A state that doesn't share that form may be too high by about as much.", "HSE06-D3(BJ)'s values are less sure, since the program warned of the surface after the step (dispersion reference change)."], "states": [{"state": "the path's start", "is": "a minimum", "energy_eV": -0.01, "lengths_Å": {"H122–O105": 3.8, "Ru102–H121": 4.35, "H121–H122": 0.75, "Ru102–O105": 2.03, "Ru102–O109": 2.07}}, {"state": "the saddle", "is": "a saddle", "energy_eV": 1.61, "lengths_Å": {"H122–O105": 1.78, "Ru102–H121": 2.27, "H121–H122": 0.77, "Ru102–O105": 2.81, "Ru102–O109": 2.11}, "angles_deg": {"H121–H122–O105": 157, "Ru102–O105–H122": 56, "H122–H121–Ru102": 85, "O105–Ru102–H121": 58, "O109–Ru102–H121": 118}, "imaginary_wavenumber_per_cm": 470, "bonded_neighbours_Å": {"Ru102": "C117 1.86, C119 1.87, O71 2.06, O79 2.08, O109 2.11", "O105": "C104 1.26", "O109": "C107 1.29, Ru102 2.11", "H121": "H122 0.77", "H122": "H121 0.77"}, "bader_charges_e": {"Ru102": 1.35, "O105": -1.23, "O109": -1.21, "H121": -0.07, "H122": 0.11}, "gap_eV": {"r²SCAN+rVV10": 2.34, "HSE06-D3(BJ)": 3.37}, "dipole_e_Å": 0.6}, {"state": "the path's end", "is": "a minimum", "energy_eV": 0.23, "lengths_Å": {"H122–O105": 1.0, "Ru102–H121": 1.58, "H121–H122": 1.48, "Ru102–O105": 3.4, "Ru102–O109": 2.18}, "bonded_neighbours_Å": {"Ru102": "H121 1.58, C117 1.83, C119 1.85, O79 2.10, O109 2.18, O71 2.24", "O105": "H122 1.00, C104 1.33", "O109": "C107 1.26, Ru102 2.18", "H121": "Ru102 1.58", "H122": "O105 1.00"}, "bader_charges_e": {"Ru102": 1.1, "O105": -1.2, "O109": -1.23, "H121": -0.19, "H122": 0.6}, "gap_eV": {"r²SCAN+rVV10": 2.93, "HSE06-D3(BJ)": 4.01}, "dipole_e_Å": 1.09}, {"state": "the surface after the step", "is": "a minimum", "lengths_Å": {"Ru102–H121": 1.55}, "bonded_neighbours_Å": {"Ru102": "H121 1.55, C117 1.84, C119 1.85, O79 2.06, O71 2.11", "H121": "Ru102 1.55"}, "bader_charges_e": {"Ru102": 0.99, "H121": -0.06}, "gap_eV": {"r²SCAN+rVV10": 3.39, "HSE06-D3(BJ)": 4.47}, "band_edges_from_the_vacuum_eV": {"r²SCAN+rVV10": {"highest_filled": -6.78, "lowest_empty": -3.39}, "HSE06-D3(BJ)": {"highest_filled": -7.46, "lowest_empty": -2.99}}, "dipole_e_Å": 0.13}, {"state": "the leaving gas", "is": "a molecule of C₅H₈O₂", "lengths_Å": {"H122–O105": 1.03}, "bonded_neighbours_Å": {"O105": "H122 1.03, C104 1.31", "O109": "C107 1.25", "H122": "O105 1.03"}, "bader_charges_e": {"O105": -1.2, "O109": -1.2, "H122": 0.64}, "homo_lumo_gap_eV": {"r²SCAN+rVV10": 4.08, "HSE06-D3(BJ)": 4.95}}], "vibrations_at_its_top": {"method": "r²SCAN+rVV10, harmonic, with imaginary wavenumbers written as negative", "moving_atoms": "C5H11O2", "zero_point_energy_less_the_reactants_eV": 0.08, "wavenumbers_per_cm": [3923, 3297, 3193, 3157, 3143, 3135, 3105, 3093, 3026, 3025, 1591, 1545, 1472, 1467, 1461, 1458, 1401, 1374, 1370, 1281, 1207, 1128, 1043, 1036, 1029, 1025, 954, 946, 812, 783, 780, 725, 676, 661, 651, 642, 580, 534, 509, 426, 400, 289, 279, 244, 221, 174, 162, 127, 114, 110, 86, 56, 38, -452]}, "positions_Å": {"the saddle": "O71 8.67 8.52 15.04; O79 7.93 10.66 16.11; Ru102 9.09 9.15 16.95; C103 7.69 9.75 21.59; C104 7.59 9.34 20.14; O105 7.91 10.21 19.28; C106 7.13 8.06 19.81; C107 6.85 7.64 18.51; C108 5.97 6.45 18.30; O109 7.25 8.24 17.44; H110 7.33 8.98 22.27; H111 8.73 9.97 21.82; H112 7.13 10.67 21.74; H113 6.79 7.42 20.62; H114 5.05 6.79 17.83; H115 6.45 5.75 17.61; H116 5.74 5.95 19.23; C117 10.66 9.99 16.43; C119 10.05 7.67 17.57; H121 10.34 10.02 18.65; H122 9.66 10.26 18.94", "the surface after the step": "O71 8.72 8.54 14.99; O79 7.86 10.60 16.11; Ru102 8.70 8.97 17.06; C117 8.60 9.62 18.77; C119 9.70 7.55 17.70; H121 7.50 8.07 17.45"}}], "rates": {"about": "Rates are by transition-state theory, from each named method's energies on r²SCAN+rVV10's structures, with a value for each temperature. The spread is the range of the methods' logarithms. rev-vdW-DF2 and optB88-vdW are close kin, so their agreement shows little. Gases are ideal, with their translation, rigid rotation, symmetry number and spin. Calculated vibrations are r²SCAN+rVV10's harmonic ones, of the whole molecule and of the surface's light atoms that it engages. A small imaginary one counts as real, and any under 50 cm⁻¹ is raised to that. Every site is taken to cover 0.2 nm², to match the calculated one, to ignore its neighbours and to trap each molecule that strikes it while it's empty. Desorption follows from that by detailed balance. “At once” marks a constant over kT/h, about 10¹³ s⁻¹, where this theory fails and no spread is given. A reaction's rate is how fast an unreacted site is converted for good, if that were its only reaction. A product can fall back until its by-product leaves, or until a further step uses it up, which is assumed to take a second. Only the time that a site spends unreacted is counted, so a rate can exceed that step's. The rate includes the wait for a molecule, so it can't exceed the collisions, and methods that all reach that limit may still differ on the barrier. Tunnelling, other conformers and a weakly bound molecule's free gliding are left out, so the spread isn't the whole error. These are single steps on an ideal face, and not rates of growth.", "celsius": [150, 250, 350, 450], "gas_pressure_Pa": 10, "log10_collisions_with_a_site_per_second": [5.3, 5.2, 5.2, 5.1], "the_whole_molecule": {"vibrations": "calculated", "entropy_of_adsorption_J_per_mol_K_at_250_C_and_1_bar": -65, "desorption": {"log10_prefactor_per_second_at_250_C": 12.4, "arrhenius_activation_energy_eV_at_250_C": {"optB88-vdW": 0.02, "HSE06-D3(BJ)": 0.02, "ωB97M-V": 0.01}, "log10_rate_constant_per_second": {"r²SCAN+rVV10": [12.5, 12.5, 12.4, 12.4], "rev-vdW-DF2": [12.5, 12.5, 12.5, 12.4], "optB88-vdW": [12.1, 12.2, 12.2, 12.2], "HSE06-D3(BJ)": [12.2, 12.2, 12.3, 12.2], "ωB97M-V": [12.2, 12.3, 12.3, 12.3], "spread": [0.4, 0.3, 0.3, 0.2]}}, "log10_share_of_sites_taken_if_it_did_not_react": {"r²SCAN+rVV10": [-7.2, -7.3, -7.3, -7.3], "rev-vdW-DF2": [-7.3, -7.3, -7.3, -7.3], "optB88-vdW": [-6.8, -7.0, -7.0, -7.1], "HSE06-D3(BJ)": [-6.9, -7.0, -7.1, -7.1], "ωB97M-V": [-7.0, -7.1, -7.1, -7.1], "spread": [0.5, 0.3, 0.3, 0.2]}}, "reactions": [{"equation": "Ru(acac)(CO)₂* + H₂ → RuH(CO)₂* + Hacac", "vibrations": "calculated", "over_its_transition_state_from_the_bound_molecule": {"log10_prefactor_per_second_at_250_C": 10.6, "arrhenius_activation_energy_eV_at_250_C": {"r²SCAN+rVV10": 1.67, "rev-vdW-DF2": 1.68, "optB88-vdW": 1.71, "HSE06-D3(BJ)": 1.67, "ωB97M-V": 1.66}, "log10_rate_constant_per_second": {"r²SCAN+rVV10": [-9.3, -5.5, -2.9, -1.1], "rev-vdW-DF2": [-9.4, -5.6, -3.0, -1.1], "optB88-vdW": [-9.7, -5.8, -3.2, -1.3], "HSE06-D3(BJ)": [-9.3, -5.5, -2.9, -1.1], "ωB97M-V": [-9.2, -5.4, -2.8, -1.0], "spread": [0.5, 0.4, 0.4, 0.3]}}, "log10_reverse_rate_constant_per_second": {"r²SCAN+rVV10": [-2.0, 0.9, 2.9, 4.3], "rev-vdW-DF2": [-1.2, 1.6, 3.4, 4.8], "optB88-vdW": [-0.2, 2.4, 4.1, 5.4], "HSE06-D3(BJ)": [-3.5, -0.4, 1.8, 3.4], "ωB97M-V": [-2.2, 0.7, 2.8, 4.2], "spread": [3.3, 2.8, 2.3, 2.0]}, "desorption_of_its_by_product": {"log10_prefactor_per_second_at_250_C": 18.0, "arrhenius_activation_energy_eV_at_250_C": {"r²SCAN+rVV10": 0.65, "optB88-vdW": 0.66, "HSE06-D3(BJ)": 0.63, "ωB97M-V": 0.68}, "log10_rate_constant_per_second": {"r²SCAN+rVV10": [10.2, 11.8, 12.8, "at once"], "rev-vdW-DF2": [12.6, "at once", "at once", "at once"], "optB88-vdW": [10.1, 11.7, 12.7, "at once"], "HSE06-D3(BJ)": [10.5, 12.0, 12.9, "at once"], "ωB97M-V": [9.9, 11.5, 12.6, "at once"], "spread": [2.7, null, null, null]}}, "log10_chance_that_a_colliding_molecule_reacts_before_it_leaves": {"r²SCAN+rVV10": [-21.8, -18.0, -15.4, -13.5], "rev-vdW-DF2": [-22.0, -18.1, -15.5, -13.6], "optB88-vdW": [-21.8, -18.0, -15.4, -13.5], "HSE06-D3(BJ)": [-21.5, -17.8, -15.2, -13.3], "ωB97M-V": [-21.4, -17.7, -15.1, -13.2], "spread": [0.6, 0.4, 0.4, 0.4]}, "log10_rate_per_site_per_second": {"r²SCAN+rVV10": [-16.5, -12.8, -10.2, -8.3], "rev-vdW-DF2": [-16.7, -12.9, -10.3, -8.4], "optB88-vdW": [-16.6, -12.8, -10.2, -8.4], "HSE06-D3(BJ)": [-16.3, -12.5, -10.0, -8.2], "ωB97M-V": [-16.1, -12.4, -9.9, -8.1], "spread": [0.6, 0.5, 0.4, 0.3]}}]}, "notes_on_the_results": {"doubts": ["D3's coefficients for Ru switch near these structures, by a step of about 0.11 eV for each such atom, so HSE06-D3(BJ)'s values are less sure."]}, "run_times": ["r²SCAN+rVV10 relaxation, with the learned potential PET-MAD choosing the steps, 7 runs (107 to 122 atoms): 159 to 262 s each on 16 vCPUs (AMD EPYC, Intel Xeon).", "r²SCAN+rVV10 single point, with a search for lower electronic states, 10 runs (107 to 122 atoms): 134 to 781 s each on 16 vCPUs (AMD EPYC, Intel Xeon).", "r²SCAN+rVV10 relaxation of a molecule in the DFT code, with the learned potential PET-MAD choosing the steps, 2 runs (2 to 15 atoms): 13 to 29 s each on 8 vCPUs (AMD EPYC).", "r²SCAN+rVV10 single point of a molecule in the DFT code, with a search for lower electronic states, 2 runs (2 to 15 atoms): 18 to 69 s each on 8 vCPUs (AMD EPYC, Intel Xeon).", "search for the step's paths with the learned potential PET-MAD and D3(BJ) (122 atoms): 6,794 s on 16 vCPUs (AMD EPYC).", "first guesses at the step's saddles with the learned potential PET-MAD and D3(BJ) (122 atoms): 809 s on 16 vCPUs (AMD EPYC).", "searches for saddles and their ends with a learned potential, and not DFT, 3 runs (122 atoms): 11 to 367 s each on one shared H100.", "turning groups about their bonds, with no energies: 3 s on 4 vCPUs (Intel Xeon).", "checks of the proposed structures with the learned potential PET-MAD and D3(BJ) (122 atoms): 622 s on 8 vCPUs (AMD EPYC).", "r²SCAN+rVV10 search for saddles and their ends in the DFT code, with the learned potential PET-MAD choosing the steps (122 atoms): 5,381 s on 32 vCPUs (Intel Xeon).", "anneals by molecular dynamics, and relaxations with a learned potential, and not DFT (107 atoms): 78 s on one shared H100.", "rev-vdW-DF2 single point of a molecule in the DFT code, with a search for lower electronic states, 2 runs (2 to 15 atoms): 10 to 47 s each on 8 vCPUs (AMD EPYC, Intel Xeon).", "optB88-vdW single point of a molecule in the DFT code, with a search for lower electronic states, 2 runs (2 to 15 atoms): 10 to 57 s each on 8 vCPUs (AMD EPYC, Intel Xeon).", "HSE06-D3(BJ) single point of a molecule in the DFT code, with a search for lower electronic states, 2 runs (2 to 15 atoms): 9 to 76 s each on 8 vCPUs (AMD EPYC, Intel Xeon).", "ωB97M-V single point of a molecule in the DFT code, with a search for lower electronic states, 2 runs (2 to 15 atoms): 25 to 225 s each on 8 vCPUs (AMD EPYC, Intel Xeon).", "rev-vdW-DF2 single point, with a search for lower electronic states (120 atoms): 73 s on 16 vCPUs (AMD EPYC).", "optB88-vdW single point, with a search for lower electronic states (120 atoms): 78 s on 16 vCPUs (Intel Xeon).", "HSE06-D3(BJ) single point, with a search for lower electronic states (120 atoms): 1,694 s on 16 vCPUs (Intel Xeon).", "ωB97M-V single point, with a search for lower electronic states (120 atoms): 3,051 s on 16 vCPUs (Intel Xeon).", "rev-vdW-DF2 single points on 4 structures in the DFT code, with a search for lower electronic states (122 atoms): 553 s on 16 vCPUs (Intel Xeon).", "optB88-vdW single points on 4 structures in the DFT code, with a search for lower electronic states (122 atoms): 377 s on 16 vCPUs (Intel Xeon).", "HSE06-D3(BJ) single points on 4 structures in the DFT code, with a search for lower electronic states (122 atoms): 7,453 s on 16 vCPUs (Intel Xeon).", "a run of the DFT code that needed more memory (122 atoms): 10,794 s on 16 vCPUs (AMD EPYC).", "ωB97M-V single points on 4 structures in the DFT code, with a search for lower electronic states (122 atoms): 4,184 s on 32 vCPUs (AMD EPYC).", "r²SCAN+rVV10 force constants by finite differences in the DFT code, 9 runs (107 to 122 atoms): 226 to 5,025 s each on 16 vCPUs (Intel Xeon).", "r²SCAN+rVV10 force constants by finite differences in the DFT code, 2 runs (2 to 15 atoms): 25 to 927 s each on 8 vCPUs (AMD EPYC, Intel Xeon)."]}